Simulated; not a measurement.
{"title": "First ligand exchange, on amorphous InGaZnO₄ with 6.9 OH per nm²: Zr(NMe₂)₄ binds at O–H and loses NMe₂ as HNMe₂", "sort": "first ligand exchange", "process": "Steps of this sort occur in a precursor's half-cycle of atomic layer deposition. These molecules and this surface are one of many combinations that were calculated for comparison, and need not be a working process.", "equation": "O–H* + Zr(NMe₂)₄ → O–Zr(NMe₂)₃* + HNMe₂", "notation": "A star marks what is bound to the surface. NMe₂ is dimethylamido.", "surface": "amorphous InGaZnO₄ with 6.9 OH per nm²", "molecules": ["Zr(NMe₂)₄, tetrakis(dimethylamido)zirconium (TDMAZ)", "HNMe₂, dimethylamine"], "series": [{"series": "on several surfaces: Zr(NMe₂)₄ binds at X–H and loses NMe₂ as HNMe₂", "what_changes": "the surface", "here": "amorphous InGaZnO₄ with 6.9 OH per nm²"}, {"series": "on amorphous InGaZnO₄ with 6.9 OH per nm²: M(NMe₂)₄ binds at O–H and loses NMe₂ as HNMe₂", "what_changes": "the central atom M", "here": "Zr"}, {"series": "on amorphous InGaZnO₄ with 6.9 OH per nm²: ZrL₄ binds at O–H and loses L as HL", "what_changes": "the ligand L", "here": "NMe₂"}, {"series": "on amorphous InGaZnO₄ with 6.9 OH per nm²: a precursor of Zr binds at O–H and loses NMe₂ as HNMe₂", "what_changes": "the rest of the precursor", "here": "Zr(NMe₂)₄"}, {"series": "on amorphous InGaZnO₄ with 6.9 OH per nm²: Zr(NMe₂)₄ loses one NMe₂ after another, the first as it arrives from the gas", "what_changes": "the number of ligands already lost", "here": 0}], "method": {"slab": "The slab was cut from a glass that the learned potential PET-MAD-S 1.6 quenched from the melt, and that r²SCAN+rVV10 relaxed to zero stress. Its lower part is held, and carries three split water molecules. That potential placed the water, and annealed the slab, and r²SCAN+rVV10 then chose among several forms. This is one patch of 1.2 nm² of one glass, whose sites differ from each other and from other patches'. For this record DFT relaxed all but the 49 held atoms of the slab's 105 (Ga₁₂In₁₂Zn₁₂H₁₄O₅₅), in a periodic cell of 10.83 by 10.76 Å at 88° (1.16 nm²) that is 32.5 Å high. Any DFT that went into making the slab beforehand, as for its lattice constants, was done in our DFT code, another plane-wave PAW code.", "dft": "Plane-wave PAW DFT in VASP 6.6.1, with a cutoff of 500 eV, the Γ point alone, Gaussian smearing of 0.01 eV and a dipole correction. Each gas is one molecule in a box, at the same cutoff. The PAW datasets are VASP's C_GW_new, Ga_d, H_GW, In_d, N_GW_new, O_GW_new, Zn_GW and Zr_sv_GW, whose projectors are applied in real space on slabs. Structures were converged on r²SCAN+rVV10's own forces, to 0.03 eV/Å unless a doubt says otherwise, by our optimiser, in which a learned potential only chooses the next point. Each energy is then a single point from a fresh start, with its total moment held at a whole number. Where a closed shell on a slab had orbitals that polarise easily, or a narrow gap, a start with opposed moments was tried too, and a triplet if that won, if the gap was narrow or, in r²SCAN+rVV10, if one atom had filled and empty levels close together. A molecule with a small gap was tried at other total moments. Other methods began from r²SCAN+rVV10's moments, and on a slab kept an open shell's total. The lowest state is given, and that search can miss a lower one. The values in HSE06-D3(BJ), rev-vdW-DF2 and RPBE are such single points on r²SCAN+rVV10's structures, and not those methods' own minima or saddles. RPBE has no dispersion term, so can put a state that dispersion binds, as it does a large adsorbed molecule, far too high. Short launches in RPBE start each run, seed its spins, and print the charges of r²SCAN+rVV10's orbitals, which they then hold still. Their energies and forces, of which VASP can warn, aren't used.", "search": "Paths were searched with the potential PET-MAD (PET-MAD-S 1.6, learned from r²SCAN without spin), with D3(BJ) added. From 32 choices of reacting atoms it relaxed 256 poses with the bonds half made, tried to climb from 34 of them to saddles, and drove the bonds from 20 other starts, and found 43 paths, repeats included. The choices were of these sorts: at an OH bonded to one Ga, with that group's own hydrogen; at an OH bonded to two Zn, with that group's own hydrogen; at an OH bonded to one Ga and one In, with that group's own hydrogen; at an OH bonded to one Ga, with the proton of a neighbour, an OH bonded to one Ga; at an OH bonded to two Zn, with the proton of a neighbour, an OH bonded to one In and one Zn; at an OH bonded to one Ga, with the proton of a neighbour, an OH bonded to two Zn; at an OH bonded to one Ga and one In, with the proton of a neighbour, an OH bonded to one Ga and one In; at an OH bonded to one Ga and one In, with that group's own hydrogen, from a start that also touches an OH bonded to two Zn; and 3 more. A second learned potential made 192 further searches for saddles and relaxed 200 poses of the adsorbed gas. One of the lowest paths was then tried in DFT. A lower path, or another reaction altogether, may exist. Any barrier between the gas and the path's start wasn't searched for in DFT.", "zero_point_terms": "They are harmonic, from the vibrations of 17 atoms at and around the reacting bonds, with all the others held. Each is for r²SCAN+rVV10's own states, and needn't suit a method whose value is between others. None is given for a value whose free molecule isn't wholly among those atoms. DFT's are from central differences of 0.03 Å, which soften the turning of an X–H, so that a free H₂'s or HF's reads up to about 200i cm⁻¹. "}, "known_errors": ["This sort of step missed our check against measurements. Against 4 measured apparent activation energies, of silanes with silica's OH and of water with Al–CH₃, with zero-point terms added, r²SCAN+rVV10 was off by 0.27 eV on average (31% of their mean size), and too low in 2. On the same structures the error was 0.26 eV (30%) in HSE06-D3(BJ), 0.28 eV (33%) in rev-vdW-DF2, 0.48 eV (56%) in RPBE. Of 5 differences over 0.3 eV between those cases, r²SCAN+rVV10 had the right sign in 3, and was off by 0.45 eV (55%) on average. One reference was measured in supercritical CO₂, and one is our slope through two measured rates. No barrier of a metal precursor, or on a nitride, was checked. As a rough test of energies, one molecule's ligand exchanges in r²SCAN+rVV10 released this share of a whole cycle's measured heat, which includes the film's condensation: 72% for Al₂O₃. These checks, and any counts of repeated searches, are from calculations in our DFT code, another code. On our DFT code's structures for 81 cases, VASP's barriers and energies differed from that code's by a mean 0.016 eV in r²SCAN+rVV10 (1.4% of their mean size), by 0.009 eV or less in HSE06-D3(BJ) and RPBE (under 1%), and by 0.031 eV in rev-vdW-DF2 (3%). In the 38 quickest of 64 cases that were repeated whole, r²SCAN+rVV10's values differed by a median 0.013 eV (1%). But three of those searches ended with another path or site, and had values up to fourfold, or 1.5 eV, apart.", "In 97 random steps of this kind, searched with one potential, a second search with twice the tries found a path more than 0.1 eV lower, or one with no barrier, in 16, where barriers averaged 0.9 eV. Three slower ones hadn't ended, and neither search can find a mechanism that wasn't among its routes.", "In our DFT code, a finer k-mesh moved barriers and reaction energies by under 0.01 eV on average (under 1%), and by 0.17 eV at most.", "Energies are electronic ones, extrapolated to no smearing, with no zero-point, thermal or entropy terms and no spin–orbit coupling. They hold for this slab and coverage, and the slab's size wasn't varied for this case."], "doubts": ["Some of these results are doubtful; see the notes after them."], "reacting_bonds": {"site_and_mechanism": "at an OH bonded to one Ga and one In, with that group's own hydrogen", "bonds_to_form": ["H96–N108", "Zr106–O82"], "bonds_to_break": ["O82–H96"], "bonds_free_to_break_or_stay": ["Zr106–N108"]}, "outcome": "No barrier was found along this path. DFT followed it downhill to the reacted state. It starts 0.40 eV below the reactants apart, with the gas's nearest atom 2.2 Å from one of the surface's. The gas can also stay whole, as the adsorbed complex, and the barrier from that is unknown. The path's largest rise is from the path's end to the products apart.", "values": [{"quantity": "barrier from the path's start to its end", "definition": "No saddle was found, in r²SCAN+rVV10. The other methods didn't test that.", "eV": {"r²SCAN+rVV10": 0.0}}, {"quantity": "largest rise", "definition": "Each method's own largest rise from one state to a later one, between the reactants and the products, among the states that it calculated, but for the adsorbed complex. In r²SCAN+rVV10 it's from the path's end to the products apart.", "eV": {"r²SCAN+rVV10": 1.15, "HSE06-D3(BJ)": 1.04, "rev-vdW-DF2": 1.01, "RPBE": 0.0}, "agreement": "The slab's 3 methods with dispersion span 0.14 eV, or 12% of r²SCAN+rVV10's value.", "zero_point_term_to_add_eV": {"r²SCAN+rVV10": -0.07}}, {"quantity": "adsorption energy", "definition": "The energy of the adsorbed complex less that of the reactants apart. It's negative where the gas binds, before it reacts. Places near the reacting sites were searched, and DFT also began from the lowest pose of a separate search over the whole face.", "eV": {"r²SCAN+rVV10": -2.82, "HSE06-D3(BJ)": -2.71, "rev-vdW-DF2": -2.42, "RPBE": 0.19}, "agreement": "The slab's 3 methods with dispersion agree on the sign, and span 0.40 eV, or 14% of r²SCAN+rVV10's value. RPBE, without dispersion, has the opposite sign to r²SCAN+rVV10."}, {"quantity": "reaction energy", "definition": "The energy of the products apart less that of the reactants apart. It's negative where the step releases energy. The surface after was relaxed from this path's end, and may not be in its lowest form.", "eV": {"r²SCAN+rVV10": -1.86, "HSE06-D3(BJ)": -1.9, "rev-vdW-DF2": -1.64, "RPBE": -0.55}, "agreement": "The slab's 3 methods with dispersion agree on the sign, and span 0.26 eV, or 14% of r²SCAN+rVV10's value. RPBE, without dispersion, has the same sign as r²SCAN+rVV10."}, {"quantity": "reaction energy to the lowest product found"}, {"quantity": "reaction energy before anything leaves", "definition": "The energy of the path's end less that of the reactants apart.", "eV": {"r²SCAN+rVV10": -3.01, "HSE06-D3(BJ)": -2.94, "rev-vdW-DF2": -2.65, "RPBE": -0.41}, "agreement": "The slab's 3 methods with dispersion agree on the sign, and span 0.36 eV, or 12% of r²SCAN+rVV10's value. RPBE, without dispersion, has the same sign as r²SCAN+rVV10."}, {"quantity": "desorption energy of what leaves", "definition": "The energy of the products apart less that of the path's end. It includes the surface's relaxation afterwards, and no barrier to it was searched for.", "eV": {"r²SCAN+rVV10": 1.15, "HSE06-D3(BJ)": 1.04, "rev-vdW-DF2": 1.01, "RPBE": -0.14}, "agreement": "The slab's 3 methods with dispersion agree on the sign, and span 0.14 eV, or 12% of r²SCAN+rVV10's value. RPBE, without dispersion, has the opposite sign to r²SCAN+rVV10.", "zero_point_term_to_add_eV": {"r²SCAN+rVV10": -0.07}}], "notes": ["DFT's first path had no barrier, and ended on the surface, before anything left, at -3.01 eV from the reactants apart in r²SCAN+rVV10. It then tried the proposed paths whose products the potential put lower. That gave a path whose saddles and end reach -2.67 eV, and whose last energy, with any further reactions, is -2.45 eV. It was less sound or not clearly better, so this record gives the first. The first's last energy is -1.86 eV.", "HSE06-D3(BJ)'s exact exchange is on VASP's coarser grid (PRECFOCK = Fast). "], "states": {"about": "All of these are r²SCAN+rVV10's, unless a key names another method. An atom's number is its place in the cell, and a bonded neighbour is any atom within about 1.3 times the sum of the covalent radii, which at a saddle can be a mere contact. Energies count from the surface before the step, with any arriving gas far away. Stiff vibrations are the harmonic ones above 1300 cm⁻¹, of the atoms around the reacting bonds alone. A slab's gap and edges are those of the whole thin slab at its k-points, surface states and underside included, so they aren't the material's own. Where a molecule has no bound empty level, its LUMO is a state of its box. The dipole is the whole cell's, and is positive where its positive end is on top. Bader's charges are from VASP's smooth valence density, in basins that critic2 found, and in tests lay up to 0.23 e from those of our DFT code (about 6% of Si's, and 10% of H's). ", "in_order": [{"state": "the surface before the step", "is": "a minimum", "lengths_Å": {"O82–H96": 0.96}, "stiff_vibrations_per_cm": [3811], "bonded_neighbours_Å": {"O82": "H96 0.96, Ga84 1.95, In63 2.11", "H96": "O82 0.96"}, "bader_charges_e": {"O82": -1.3, "H96": 0.66}, "gap_eV": {"r²SCAN+rVV10": 1.86, "HSE06-D3(BJ)": 3.0}, "band_edges_from_the_vacuum_eV": {"r²SCAN+rVV10": {"highest_filled": -5.86, "lowest_empty": -4.0}, "HSE06-D3(BJ)": {"highest_filled": -6.68, "lowest_empty": -3.68}}, "dipole_e_Å": -0.34}, {"state": "the arriving gas", "is": "a molecule of ZrC₈H₂₄N₄", "lengths_Å": {"Zr106–N108": 2.06}, "bonded_neighbours_Å": {"Zr106": "N126 2.06, N108 2.06, N135 2.06, N117 2.06", "N108": "C109 1.44, C107 1.45, Zr106 2.06"}, "bader_charges_e": {"Zr106": 2.34, "N108": -1.3}, "homo_lumo_gap_eV": {"r²SCAN+rVV10": 4.11, "HSE06-D3(BJ)": 4.74}}, {"state": "the adsorbed complex", "is": "a minimum off the path, the lowest that was found with the gas whole, which may lie at another site", "energy_eV": -2.82, "lengths_Å": {"Zr106–N108": 2.08, "Zr106–O66": 2.21, "N126–Ga81": 2.0}, "bonded_neighbours_Å": {"O66": "H102 0.97, Ga81 1.98, Zr106 2.21", "Ga81": "O67 1.86, O79 1.90, O69 1.97, O66 1.98, N126 2.00", "Zr106": "N135 2.04, N108 2.08, N117 2.14, N126 2.27, O66 2.21", "N108": "C107 1.45, C109 1.45, Zr106 2.08", "N126": "C127 1.47, C125 1.47, Ga81 2.00, Zr106 2.27"}, "bader_charges_e": {"O66": -1.35, "Ga81": 1.89, "Zr106": 2.41, "N108": -1.28, "N126": -1.29, "sum over the atoms from the gas": 0.22}, "gap_eV": {"r²SCAN+rVV10": 1.27, "HSE06-D3(BJ)": 2.16}, "dipole_e_Å": -0.06, "other_bonds_since_the_reactants": "O66–Zr106 and Ga81–N126 formed"}, {"state": "the path's start", "is": "no minimum, but the point from which DFT's free relaxation began, as the potential's search placed it", "energy_eV": -0.4, "lengths_Å": {"H96–N108": 3.22, "Zr106–O82": 5.0, "O82–H96": 0.96, "Zr106–N108": 2.09}}, {"state": "the path's end", "is": "a minimum", "energy_eV": -3.01, "lengths_Å": {"H96–N108": 1.03, "Zr106–O82": 2.17, "O82–H96": 3.7, "Zr106–N108": 2.55}, "bonded_neighbours_Å": {"O82": "Ga84 1.89, In63 2.08, Zr106 2.17", "H96": "N108 1.03", "Zr106": "N126 2.09, N135 2.10, N117 2.10, N108 2.55, O82 2.17, O69 2.32", "N108": "H96 1.03, C107 1.47, C109 1.47, Zr106 2.55"}, "bader_charges_e": {"O82": -1.29, "H96": 0.45, "Zr106": 2.48, "N108": -1.19}, "gap_eV": {"r²SCAN+rVV10": 0.59, "HSE06-D3(BJ)": 1.46}, "dipole_e_Å": -0.31, "other_bonds_since_the_reactants": "O69–Zr106 formed"}, {"state": "the surface after the step", "is": "a minimum", "lengths_Å": {"Zr106–O82": 2.14}, "bonded_neighbours_Å": {"O82": "Ga84 1.89, In63 2.08, Zr106 2.14", "Zr106": "N135 2.05, N126 2.08, N117 2.09, O82 2.14, O69 2.29"}, "bader_charges_e": {"O82": -1.3, "Zr106": 2.44}, "gap_eV": {"r²SCAN+rVV10": 0.69, "HSE06-D3(BJ)": 1.57}, "band_edges_from_the_vacuum_eV": {"r²SCAN+rVV10": {"highest_filled": -4.76, "lowest_empty": -4.07}, "HSE06-D3(BJ)": {"highest_filled": -5.38, "lowest_empty": -3.81}}, "dipole_e_Å": -0.39, "other_bonds_since_the_reactants": "O69–Zr106 formed"}, {"state": "the leaving gas", "is": "a molecule of C₂H₇N", "lengths_Å": {"H96–N108": 1.01}, "bonded_neighbours_Å": {"H96": "N108 1.01", "N108": "H96 1.01, C109 1.45, C107 1.45"}, "bader_charges_e": {"H96": 0.39, "N108": -1.14}, "homo_lumo_gap_eV": {"r²SCAN+rVV10": 5.13, "HSE06-D3(BJ)": 5.61}}]}, "structures": {"about": "Positions in Å of the reacting groups and the atoms that hold them, with the vacuum along +z. The slab is periodic in its plane, so two bonded atoms may be printed a cell apart. The minima and saddles are r²SCAN+rVV10's.", "the path's start": "In63 1.51 2.56 16.13; O69 -0.50 6.68 17.01; O82 1.02 4.29 17.22; Ga84 0.22 5.36 15.79; H96 0.60 4.34 18.08; Zr106 0.86 4.95 22.17; C107 0.84 1.90 21.40; N108 0.36 3.23 21.10; C109 -0.65 3.20 20.07; H110 0.04 1.24 21.78; H111 1.27 1.41 20.51; H112 1.63 1.94 22.17; H113 -1.58 2.71 20.39; H114 -0.30 2.66 19.17; H115 -0.92 4.22 19.75; C116 -0.84 6.37 24.37; N117 -0.77 5.85 23.02; C118 -2.05 5.96 22.33; H119 -1.58 5.82 24.98; H120 0.13 6.30 24.86; H121 -1.15 7.43 24.37; H122 -1.98 5.57 21.31; H123 -2.38 7.00 22.26; H124 -2.84 5.39 22.85; C125 1.52 3.54 24.54; N126 2.16 4.54 23.70; C127 3.42 4.96 24.24; H128 0.53 3.26 24.14; H129 1.35 3.90 25.57; H130 2.10 2.61 24.61; H131 3.85 5.76 23.64; H132 3.32 5.34 25.27; H133 4.15 4.14 24.28; C134 2.71 5.93 19.98; N135 1.61 6.34 20.84; C136 1.16 7.69 20.56; H137 3.00 4.89 20.19; H138 2.44 6.00 18.91; H139 3.60 6.56 20.14; H140 0.85 7.80 19.51; H141 0.32 7.94 21.20; H142 1.96 8.43 20.74"}, "notes_on_the_results": {"doubts": ["In the adsorbed complex the molecule comes within 2.7 Å of its periodic image, so the values are those of a crowded layer.", "This path's product lies 0.7 eV above the lowest that was found in r²SCAN+rVV10, so the rise to it is this path's alone, and the step's may be far lower."]}, "run_times": ["search for the step's paths with the learned potential PET-MAD and D3(BJ) (142 atoms): 8,441 s on 16 vCPUs (AMD EPYC).", "first guesses at the step's saddles with the learned potential PET-MAD and D3(BJ) (142 atoms): 840 s on 16 vCPUs (AMD EPYC).", "searches for saddles and their ends with a learned potential, and not DFT, 3 runs (142 atoms): 48 to 303 s each on one shared H100.", "turning groups about their bonds, with no energies: 4 s on 4 vCPUs (AMD EPYC).", "relaxations with a learned potential, and not DFT, 2 runs (132 to 142 atoms): 54 to 60 s each on one shared H100.", "checks of the proposed structures with the learned potential PET-MAD and D3(BJ), 2 runs (142 atoms): 77 to 675 s each on 8 vCPUs (AMD EPYC, Intel Xeon).", "r²SCAN+rVV10 relaxation in VASP, with the learned potential PET-MAD choosing the steps, 22 runs (105 to 142 atoms): 792 to 4,508 s each on 32 vCPUs (AMD EPYC, Intel Xeon).", "r²SCAN+rVV10 single point in VASP, after a rough start in RPBE, 27 runs (105 to 142 atoms): 679 to 3,850 s each on 32 vCPUs (AMD EPYC, Intel Xeon).", "r²SCAN+rVV10 relaxation of a molecule in VASP, with the learned potential PET-MAD choosing the steps, 6 runs (10 to 37 atoms): 117 to 2,832 s each on 8 vCPUs (AMD EPYC, Intel Xeon).", "r²SCAN+rVV10 single point of a molecule in VASP, after a rough start in RPBE, 4 runs (10 to 37 atoms): 170 to 301 s each on 8 vCPUs (AMD EPYC, Intel Xeon).", "r²SCAN+rVV10 search for saddles and their ends in VASP, with the learned potential PET-MAD choosing the steps, 2 runs (142 atoms): 6,617 to 27,381 s each on 32 vCPUs (AMD EPYC).", "search for the lowest product with the learned potential PET-MAD and D3(BJ) (142 atoms): 1,018 s on 16 vCPUs (AMD EPYC).", "relaxations with the learned potential PET-MAD and D3(BJ) (132 atoms): 193 s on 16 vCPUs (AMD EPYC).", "a single point in VASP, with no result as it ran out of memory: 1,649 s on 16 vCPUs (AMD EPYC).", "rev-vdW-DF2 single point in VASP, after a rough start in RPBE (132 atoms): 4,113 s on 32 vCPUs (AMD EPYC).", "RPBE single point in VASP, after a rough start in RPBE, 11 runs (105 to 142 atoms): 419 to 1,659 s each on 16 vCPUs (AMD EPYC, Intel Xeon).", "HSE06-D3(BJ) single point in VASP, after a rough start in RPBE, 11 runs (105 to 142 atoms): 1,126 to 6,554 s each on 32 vCPUs (AMD EPYC, Intel Xeon).", "rev-vdW-DF2 single point of a molecule in VASP, after a rough start in RPBE, 2 runs (10 to 37 atoms): 66 to 6,648 s each on 8 vCPUs (AMD EPYC).", "RPBE single point of a molecule in VASP, after a rough start in RPBE, 2 runs (10 to 37 atoms): 33 to 1,437 s each on 8 vCPUs (AMD EPYC).", "HSE06-D3(BJ) single point of a molecule in VASP, after a rough start in RPBE, 2 runs (10 to 37 atoms): 47 to 253 s each on 8 vCPUs (AMD EPYC).", "rev-vdW-DF2 single point in VASP, after a rough start in RPBE, 10 runs (105 to 142 atoms): 769 to 12,586 s each on 16 vCPUs (AMD EPYC, Intel Xeon).", "r²SCAN+rVV10 force constants by finite differences in VASP, 9 runs (105 to 142 atoms): 5,256 to 34,502 s each on 32 vCPUs (AMD EPYC, Intel Xeon).", "r²SCAN+rVV10 force constants by finite differences in VASP, 2 runs (10 to 37 atoms): 1,930 to 10,023 s each on 8 vCPUs (AMD EPYC)."]}